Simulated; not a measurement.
{"formula": "GaVO4", "space_group": "Pnc2", "property": "piezoelectric response", "method": {"name": "r²SCAN, from the Berry phases and stresses of strained cells, the Born charges and the vibrations at Γ, at 0 K", "program": "dft", "known_error": "In our tests of r²SCAN on three crystals like wurtzite, d₃₃ was 2 to 20% from the measured one, and a soft crystal's coefficients, or those whose electrons' and atoms' parts largely cancel, can be much further off."}, "notes": ["The coefficients are the independent ones of one domain, in Voigt's notation, with x along a and y in the plane of a and b. e is for a held strain, and d for a free crystal. Both change sign in the inverted crystal.", "The remaining notes are on the crystal's structure and ground state.", "In our tests on thirteen oxides of pentavalent V, the gap in r²SCAN was from 13% narrower than the measured one to 30% wider, and more often wider."], "caution": "Some of these results are doubtful; see the notes after them.", "structure": {"cell": {"a": 4.766, "b": 4.408, "c": 5.573}, "sites": [["Ga", "2a", 0, 0, 0], ["V", "2b", 0.5, 0, 0.3549], ["O", "4c", 0.1861, 0.2186, 0.2766], ["O", "4c", 0.3393, 0.7435, 0.5409]], "relaxed_in": "r²SCAN", "starting_structure": "a calculated one from the Alexandria database"}, "values": {"largest_longitudinal_e_C_per_m2": 3.92, "largest_longitudinal_d_pC_per_N": 75.2, "largest_shear_d_pC_per_N": 194, "size_of_hydrostatic_d_pC_per_N": 5.0, "largest_longitudinal_g_mV_m_per_N": 114, "largest_thickness_coupling_k2_percent": 21.3, "largest_shear_thickness_coupling_k2_percent": 72.9, "largest_clamped_film_e31f_C_per_m2": 7.37, "largest_harvesting_figure_GPa": 114, "e_C_per_m2": {"e15": -0.34, "e24": 4.44, "e31": 0.95, "e32": 0.6, "e33": 1.29}, "d_pC_per_N": {"d15": -3.9, "d24": 194, "d31": 1.2, "d32": -0.6, "d33": 4.4}, "elastic_constants_GPa": {"C11": 385, "C12": 153, "C13": 134, "C22": 311, "C23": 137, "C33": 276, "C44": 22.9, "C55": 87.8, "C66": 125}}, "ground_state": {"method": "r²SCAN", "program": "dft", "energy_above_hull_meV_per_atom": 43, "magnetic_order": "none"}, "notes_on_the_results": {"notes": ["The longitudinal e is largest in size along (x, y, z) = (0.00, 0.78, 0.62), at +3.92 C/m². Of that, +0.04 comes from the electrons with the atoms held, and +3.88 from the atoms' shifts.", "A plate's most nearly longitudinal thickness vibration has a coupling k² of up to 21.3%, with the plate's normal along (x, y, z) = (0.00, 0.70, 0.71). Along it, the static permittivity with the cell held is 25.0, and the stiffness against stretching is 238 GPa. A shear thickness vibration's k² is up to 72.9%, with the normal along b. Its motion is along (x, y, z) = (0.00, 0.00, 1.00), with an e of 4.44 C/m² in size and a stiffness at zero field of 22.9 GPa. The static permittivity along that normal is 36.2.", "In a film that its substrate holds in the plane, the transverse coefficient e₃₁,f, which is the charge on its faces for a stretch in the plane, is up to 7.37 C/m² in size, with the film's normal along (x, y, z) = (0.00, 0.94, 0.35). With that normal, e₃₁,f is −7.35 C/m² for a stretch along (x, y, z) = (0.00, −0.35, 0.94), against −2.20 for one across that. Of the −7.35, −0.25 comes from the electrons with the atoms held, and −7.10 from the atoms' shifts. The harvesting figure e₃₁,f²/ε is up to 114 GPa, with the normal along (x, y, z) = (0.00, 0.81, 0.59), where e₃₁,f is 6.37 C/m² in size and the film's relative permittivity is 40.1.", "In size, the largest longitudinal d is 75.2 pC/N, along (x, y, z) = (0.00, 0.81, 0.58). The largest voltage coefficient g of a plate with electrodes on its faces, which is d over the free crystal's permittivity, both along its normal, is 114 mV m/N, along (x, y, z) = (0.00, 0.55, 0.83). The largest shear coefficient of any cut is 194 pC/N in size, with the field along b, and the shear in a plane that contains the field. The hydrostatic coefficient, which is the polarisation that an equal pressure on all sides gives, is 5.0 pC/N in size. For a field along the polar axis, in whichever sense gives the larger result, the least of the three principal strain coefficients is −0.6 pC/N. That is no further from zero than its error of 0.8 pC/N, so its sign isn't settled.", "The remaining notes are on the crystal's structure and ground state.", "The crystal lies 43 meV per atom above another structure of this formula, one built by analogy with a form of InVO₄, in space group Cmcm."]}, "run_times": {"this_property": ["r²SCAN DFPT Γ-point phonons, permittivity and Born charges with their ground state (12 atoms, 120 k-points, further k-points of its own for the field's response): 42 s on 16 vCPUs (Intel Xeon).", "r²SCAN single point with Berry-phase polarisation, 7 runs (12 atoms, 180 k-points): 12 to 21 s each on 4 vCPUs (Intel Xeon), summing to 1.9 min.", "Together these used 19 vCPU-minutes."]}}